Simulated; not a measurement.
{"property": "core-level binding energies and their shifts (XPS)", "surface": "bare Mo(110)", "species": "C2H2 (acetylene), adsorbed whole. 2 of its C are each bonded to 3 Mo of the surface.", "structure_from": "r²SCAN+rVV10 in our DFT code relaxed it, after a search with a learned potential. It's the lowest structure found in which the adsorbate stays whole, and its reactions, which may lead lower, weren't searched for. In that functional it lies at -4.47 eV from the clean slab and the free adsorbate.", "series": ["Core levels after adsorption of the C2 hydrocarbons on bare Mo(110), changing the order of the C–C bond", "Core levels after adsorption of C2H2 on the close-packed faces of bare metals, changing the metal", "Core levels after adsorption of C2H2 on the metals, nitrides and oxides that meet in selective deposition, changing the surface"], "slab": "The slab was cut from the bulk crystal, with 4 atomic layers. The lowest 2 are held at the bulk's places. Here its cell has 64 Mo, 2 C and 2 H in all, on 1.12 nm², which makes 0.89 of the added species per nm².", "definition": "A binding energy is the energy that takes one electron out of that atom's core shell, with the other electrons relaxed and the nuclei held, as in the main line of an X-ray photoelectron spectrum (XPS). It counts from the Fermi level. For a shift from a gas, the clean face's work function is added. A shift is this line less the other, so that a positive one is a higher binding energy. Its initial-state part is the change in the depth of the shell's Kohn–Sham level without a hole, and its final-state part is the rest, which is negative where the hole is better screened. Satellites, multiplets and vibrations are left out.", "method": "Plane-wave PAW DFT in VASP 6.6.1, in r²SCAN, RPBE and PBEsol, all on that one structure, with a cutoff of 450 eV, real-space projectors, Gaussian smearing of 0.15 eV, a Γ-centred 3×3 mesh, and the Coulomb kernel cut off across the vacuum. The PAW files are Mo_sv, C and H. Each energy is the difference of two self-consistent total energies, with and without the hole (ΔSCF). The hole is spherical and has no spin, and the rest of the core is frozen. The runs have no spin. The electron goes to the Fermi level. Our own classical correction, for a charge and its mirror image with the calculated dipole, takes out the repulsion of the hole's periodic images. Charges are Bader's, from critic2, and count the hole's own. They're only a rough guide to a shift, since a hole makes its atom's basin swell, and the border between two atoms of one element moves easily. So a species' gain of Bader electrons overstates what the hole draws from the slab, most of all where its atom is bonded to the surface. A bond here is a distance within about 0.4 Å of the sum of two covalent radii.", "scale": "The calculation gives only differences, so each functional is made to match one measured line of each element, which no shift depends on: C 1s at 290.84 eV in CH4 gas (as given by Wang and Chong, 2025); Mo 3d5/2 at 227.9 eV from the Fermi level in molybdenum (as given by the X-Ray Data Booklet).", "known_errors": "Our lab check was on faces of metals, clean and with atoms or small molecules. r²SCAN missed 19 measured shifts of the substrate's own top atoms by 0.07 eV on average, or 20% of their mean size (RPBE by 0.06 eV and PBEsol by 0.06 eV), and by 0.1 at most, and had the right sign in 15 of the 15 of 0.2 eV or more. It missed 34 binding energies by 0.20 eV on average, or 0.05% (RPBE by 0.26 eV and PBEsol by 0.27 eV), and by 0.7 at most. In a change of those from one species or surface to another it missed by 0.29 eV, or 23% of the changes' mean size. That met our own marks. On the molecules by which we chose the PAW files, r²SCAN's shifts differed on average from those of all-electron PySCF, whose whole core relaxes, by 0.05 eV for C (1%; 10 molecules; 0.03 eV in the final-state part alone) and 0.17 eV for Mo (3%; 4 molecules; 0.04 eV in the final-state part alone). In tests on Al, Cu or Ru, a line moved by 0.02 eV on average and 0.07 at most with the holes twice as far apart, at the same coverage (6 holes, in PBEsol); by 0.01 eV on average and 0.02 at most with a finer k-mesh (6 holes, in PBEsol); by 0.04 eV on average and 0.14 at most with a cutoff of 600 eV and exact projectors (6 holes, in r²SCAN). At the top of a tall species the holes' distance moved one by 0.11 eV. No thicker slab of a metal was tested. No shift of a surface species from a free molecule was checked against measurements, and such a one also has the error of the face's vacuum level. The lines are for this coverage, and include the field of the species in the other cells. In three PBEsol tests outside metals, a quarter of the coverage moved a line by 0.14 to 0.37 eV, or 14 to 27% of the species' change to the vacuum level. A line also depends on its structure: bonds 0.02 Å shorter moved one molecule's Hf 4f by 0.22 eV.", "substrate": {"about": "Its own lines are of a hole in a supercell of 64 atoms of the bulk crystal, at the slab's calculated lattice. The scales' crystals have lattices of their own, so even a pure metal's line can differ a little from the one that sets its scale.", "binding_energy_eV": {"Mo 3d5/2": {"r²SCAN": 227.9, "RPBE": 227.9, "PBEsol": 227.9}}, "clean_face's_work_function_eV": {"r²SCAN": 4.63, "RPBE": 4.45, "PBEsol": 4.74}, "work_function_with_the_species_in_r²SCAN_eV": 4.36}, "lines": [{"line": "C 1s", "atom": "C1", "which_is": "C in C2H2, bonded to H and C, and to 3 Mo of the surface", "atoms_like_it_with_itself": 2, "bond_lengths_ang": {"H": [1.1], "C": [1.42], "surface Mo": [2.15, 2.3, 2.3]}, "height_over_the_clean_face's_outermost_heavy_atom_ang": 1.6, "binding_energy_eV": {"r²SCAN": 283.54, "RPBE": 283.62, "PBEsol": 283.77}, "shifts": [{"from": "free C2H2's C bonded to H and C", "eV": {"r²SCAN": -3.19, "RPBE": -3.23, "PBEsol": -2.96}, "initial-state_part_in_r²SCAN_eV": 1.11, "final-state_part_in_r²SCAN_eV": -4.3}], "in_r²SCAN": {"bader_charge_without_and_with_the_hole_e": [-0.65, -1.37], "species'_gain_of_bader_electrons_with_the_hole": 0.91, "correction_for_the_hole's_images_already_included_eV": 0.0}}, {"line": "Mo 3d5/2", "atom": "Mo2", "which_is": "surface Mo bonded to 10 Mo, and to 2 C of the species", "atoms_like_it_with_itself": 2, "bond_lengths_ang": {"Mo": "2.70 to 3.18", "species C": [2.3, 2.3]}, "height_over_the_clean_face's_outermost_heavy_atom_ang": 0.1, "binding_energy_eV": {"r²SCAN": 227.87, "RPBE": 227.85, "PBEsol": 227.85}, "shifts": [{"from": "the substrate's own line", "eV": {"r²SCAN": -0.02, "RPBE": -0.05, "PBEsol": -0.05}, "initial-state_part_in_r²SCAN_eV": 0.12, "final-state_part_in_r²SCAN_eV": -0.14}], "in_r²SCAN": {"bader_charge_without_and_with_the_hole_e": [0.3, -0.15], "correction_for_the_hole's_images_already_included_eV": 0.0}}, {"line": "Mo 3d5/2", "atom": "Mo3", "which_is": "surface Mo bonded to 10 Mo, and to C of the species", "atoms_like_it_with_itself": 2, "bond_lengths_ang": {"Mo": "2.69 to 3.14", "species C": [2.15]}, "height_over_the_clean_face's_outermost_heavy_atom_ang": 0.1, "binding_energy_eV": {"r²SCAN": 227.8, "RPBE": 227.77, "PBEsol": 227.76}, "shifts": [{"from": "the substrate's own line", "eV": {"r²SCAN": -0.1, "RPBE": -0.12, "PBEsol": -0.13}, "initial-state_part_in_r²SCAN_eV": -0.01, "final-state_part_in_r²SCAN_eV": -0.09}], "in_r²SCAN": {"bader_charge_without_and_with_the_hole_e": [0.28, -0.19], "correction_for_the_hole's_images_already_included_eV": 0.0}}], "agreement_of_the_functionals": {"shifts_whose_sign_they_agree_on": 2, "shifts_whose_sign_they_disagree_on": 0, "other_shifts_within_0.1_eV_of_zero_in_one_or_more": 1, "their_mean_span": "0.11 eV, or 10% of the shifts' mean size"}, "clean_face's_top_atoms'_binding_energies_in_r²SCAN_eV": ["Mo bonded to 10 Mo, 0.0 Å deep: 227.71", "Mo bonded to 14 Mo, 2.1 Å deep: 228.03"], "structure": {"about": "In Å, with z along the outward normal. The atoms with lines are numbered, and the rest of the species and the slab's nearest atoms follow.", "cell_ang": [[10.891, 0.0, 0.0], [-3.63, 10.268, 0.0], [0.0, 0.0, 20.0]], "atoms": ["C1 0.00 0.00 0.00", "Mo2 0.34 1.71 -1.49", "Mo3 1.25 -0.89 -1.51", "C -1.16 0.82 0.00", "H -1.58 1.12 0.97", "H 0.42 -0.30 0.97", "Mo -2.42 1.71 -1.51", "Mo -1.50 -0.89 -1.49", "Mo 0.32 -2.16 -3.68", "Mo 2.14 0.42 -3.68", "Mo -0.58 0.41 -3.68", "Mo 2.13 -3.44 -1.57", "Mo 3.95 -0.87 -1.57", "Mo 1.25 3.00 -3.71", "Mo -0.59 4.27 -1.56", "Mo 3.06 1.68 -1.56", "Mo 2.13 4.24 -1.57", "Mo 3.05 -2.16 -3.70", "Mo -1.48 2.98 -3.68", "Mo -0.57 -3.45 -1.56"]}, "run_times": ["the ground state of a slab in VASP, in PBEsol and then RPBE and then r²SCAN (68 atoms): 2,470 s on 16 vCPUs (Intel Xeon).", "a core hole of a slab in VASP, in PBEsol and then RPBE and then r²SCAN, 3 runs (68 atoms): 1,713 to 3,565 s each on 16 vCPUs (AMD EPYC)."]}